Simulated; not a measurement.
{"formula": "Si", "space_group": "Cmcm", "property": "doping limits", "method": {"name": "r²SCAN supercells of the charged native defects, at one k-point, corrected for their size, and set against HSE06's band edges", "program": "VASP 6.6.1, with our DFT code for the band edges and the permittivity, and pydefect 0.10.1 for the correction", "known_error": "Where two crystals' limits differed by 0.75 eV or more, the one with the lower value had reached the higher measured carrier density in 26 of 26 p-type pairs, mostly against three oxides, and 36 of 47 n-type ones, and in wide gaps the limits can be too hopeful by 0.7 eV or more."}, "notes": ["A limit is the Fermi level at which the first of these native defects costs nothing, and says nothing of whether a dopant dissolves or is shallow."], "caution": "The crystal's structure or ground state is in some doubt; see the notes after the results.", "values": {"host_band_gap_eV": 1.03, "p_type_limit_above_valence_band_eV": -1.21, "n_type_limit_below_conduction_band_eV": -1.15, "growth_for_these_limits": "that of the element itself"}, "structure": {"cell": {"a": 3.83, "b": 10.719, "c": 12.685}, "sites": [["Si", "8f", 0, 0.0287, 0.0906], ["Si", "8f", 0, 0.2427, 0.0549], ["Si", "8f", 0, 0.4287, 0.1573]], "relaxed_in": "r²SCAN", "starting_structure": "a calculated one from the Materials Project"}, "ground_state": {"method": "r²SCAN", "program": "our DFT code", "energy_above_hull_meV_per_atom": 110, "magnetic_order": "none"}, "notes_on_the_results": {"notes": ["The limits are from vacancies of Si; interstitial Si. Net charges are in brackets, with any spin. The elements' usual charges are no guide here, so each is taken with its electrons paired at growing charges of both signs, up to one that is too great for it, and beyond 4 only as far as its ions' full charges lead. Unpaired electrons are tried where one of those states has a level for them. A listed state needn't be the defect's stable one anywhere in the gap, and at a high charge may include carriers that the host traps beside it. A defect that rebuilds its bonds in a way that wasn't calculated may cost less, which would make a limit too hopeful. The supercell has 60 atoms, and its images lie 10.7 Å apart. There, at one mean-value k-point, away from Γ, VASP relaxed 48 defect structures with PBEsol, and then, with r²SCAN, each defect's best at each charge that it held. A relaxation stops, often at its first step in the second functional, once it is predicted to gain under 4 meV more in the first or 8 meV in the second, and that gain is counted. One that runs out of steps may have up to 50 meV left. The size correction (after Kumagai and Oba) uses a static permittivity of 10.4 to 12.9 by axis.", "Aligned by the mean electrostatic potential, HSE06's valence-band top lies 0.24 eV below r²SCAN's, and its conduction-band bottom 0.08 eV above r²SCAN's, whose gap is 0.71 eV with the supercell's settings.", "p-type limit: −1.21 eV, counted from the valence-band top into the gap, and so inside the band. Only with the Fermi level there would interstitial Si (2+) cost nothing. This is with a chemical potential, counted from the element at 0 K, of 0.00 eV for Si.", "In that growth, with the Fermi level at the valence-band top, the formation energies, in the order in which the donors would pin it, are 2.42 eV for interstitial Si (2+), 5.55 eV for interstitial Si (4+), 4.49 eV for interstitial Si (3+, spin 1/2), 3.96 eV for the Si vacancy (2+), 2.31 eV for interstitial Si (+, spin 1/2) and 3.70 eV for the Si vacancy (+, spin 1/2). Where a defect costs more at a greater charge, by these energies it never takes that charge with the Fermi level in the gap. Interstitial Si (2+) has 5 Si at 2.54 to 2.92 Å.", "n-type limit: −1.15 eV, counted from the conduction-band bottom into the gap, and so inside the band. Only with the Fermi level there would the Si vacancy (4−) cost nothing. This is in the same growth.", "In that growth, with the Fermi level at the conduction-band bottom, the formation energies, in the order in which the acceptors would pin it, are 4.62 eV for the Si vacancy (4−), 3.83 eV for the Si vacancy (3−, spin 1/2), 4.65 eV for interstitial Si (3−, spin 1/2), 3.30 eV for interstitial Si (2−), 3.40 eV for the Si vacancy (2−), 2.87 eV for interstitial Si (−, spin 1/2) and 3.62 eV for the Si vacancy (−, spin 1/2). Where a defect costs more at a greater charge, by these energies it never takes that charge with the Fermi level in the gap. Around the Si vacancy (4−), its 4 nearest Si (at first 2.35 to 2.38 Å away) move about 0.4 Å inwards.", "The Si vacancy (4+) and the Si vacancy (3+) are left out, since each doesn't hold that charge here, and takes electrons from the valence band or from distant atoms. Interstitial Si (4−) is left out, since it doesn't hold that charge here, and gives electrons to the conduction band or to distant atoms. Whether a defect holds a charge was tested only in PBEsol or r²SCAN, so a state that is left out might be held with the Fermi level between r²SCAN's band edge and HSE06's. Both limits lie beyond r²SCAN's own band edges, so such a state could pin the Fermi level sooner. A hole or an electron in a wide orbital that is made of a band's own states is taken to move with that band's edge from r²SCAN to HSE06. The formation energies above include that change, which is 0.17 eV for the Si vacancy (4−), 0.08 eV for the Si vacancy (3−, spin 1/2), 0.17 eV for interstitial Si (2−), 0.08 eV for interstitial Si (−, spin 1/2) and 0.41 eV for interstitial Si (3−, spin 1/2). Far inside a band, a charge state that wasn't calculated can form first. So may one that the defect doesn't hold at the band's edge. Such a limit can therefore be too hopeful, by up to about 1 eV.", "The remaining notes are on the crystal's structure and ground state.", "Another structure of this formula, a measured one (COD 4104917) in space group Fd-3m, lies 110 meV per atom below the crystal.", "At its size, the gap in r²SCAN is typically 20 to 40% too narrow, by our tests, and can be under half the real one."]}, "run_times": {"this_property": ["Our DFT code, r²SCAN single point (12 atoms, 40 k-points): 6 s on 4 vCPUs (AMD EPYC).", "Our DFT code, HSE06 single point with band energies (12 atoms, 96 k-points, bands at 2 k-points): 2.2 min on 16 vCPUs (AMD EPYC).", "Our DFT code, r²SCAN single point with band energies (12 atoms, 96 k-points, bands at 4 k-points): 9 s on 4 vCPUs (AMD EPYC).", "Our DFT code, r²SCAN DFPT Γ-point phonons, permittivity and Born charges with their ground state (12 atoms, 180 k-points, 640-point k-mesh for the density and further k-points of its own for the field's response): 2.1 min on 16 vCPUs (AMD EPYC).", "pydefect, finite-size charge corrections, 61 runs: 2 to 3 s each on 4 vCPUs, summing to 2.1 min.", "Its runs, timed or not, include those on the perfect crystal, and any on an element, but not those behind its hull of competing phases."]}}